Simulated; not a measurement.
{"formula": "Ga2AmCl8", "space_group": "P2/c", "property": "electric field gradients and quadrupole couplings", "method": {"name": "r²SCAN+rVV10", "program": "dft", "known_error": "In our tests on 74 crystals, none a known magnet or with a U, 83 quadrupole couplings lay typically 10% from the measured ones, but small ones can be far off, and in four salts with nearly degenerate d orbitals Fe's Mössbauer splittings were mostly 1.6 to 3 times too large."}, "notes": ["The gradients are for atoms at rest. Vzz is the tensor's principal value of largest size. A coupling is the size of eQVzz/h, for the isotope's tabulated quadrupole moment Q (Stone, IAEA, INDC(NDS)-0833, 2021). A site's number counts its element's sites in the structure's order.", "Spin–orbit coupling is left out, which can move the gradients at and beside Am. In our tests it moved some heavy elements' by next to nothing, and Bi's in Bi₂Se₃ by over half.", "The gradients are those of the magnetic state, whose order, uneven filling of the orbitals or slight distortion can give a site a gradient or an asymmetry that the structure's symmetry forbids. Where it makes a site's atoms differ, the largest is given. An NQR line leaves out the hyperfine field of that order, which would split it.", "The remaining notes are on the crystal's structure and ground state.", "Nearly all the compounds of Am from which the hull is built are copies of like elements' compounds, so a missing competing phase is likelier than usual.", "A partly filled 5f shell has several states in r²SCAN, and a calculation can end in one that is up to 0.1 eV per atom above the lowest, with another gap and another ranking of the magnetic orders. In our tests against measurement, r²SCAN bound trivalent americium too weakly, by about 0.8 eV for each Am atom, and tetravalent by 0.4. So it can make americium divalent where it really isn't.", "The ground state's moments on americium are the spins alone, without the orbital moments that spin–orbit coupling brings. In trivalent americium, the usual kind, the orbital moment cancels the spin, so americium may really have no moment.", "r²SCAN puts the filled 5f levels of americium too high and the empty ones too low, so the real gap may be much wider than r²SCAN's, as it was by 1.5 to 2 eV in our tests of three dioxides.", "The ground state's two gaps alone don't show whether spin–orbit coupling has inverted the bands.", "With spin–orbit coupling a gap in r²SCAN+rVV10 is usually too narrow, unless the bands are inverted, so it needn't be nearer the real one than the gap without.", "r²SCAN+rVV10 can choose the wrong magnetic order, or give one to a crystal that really has none."], "caution": "Some of these results are doubtful; see the notes after them.", "structure": {"cell": {"a": 6.645, "b": 6.943, "c": 12.853, "beta": 92.35}, "sites": [["Ga", "4g", 0.1785, 0.2474, 0.4128], ["Am", "2e", 0, 0.6752, 0.25], ["Cl", "4g", 0.1323, 0.3385, 0.1215], ["Cl", "4g", 0.2686, 0.0045, 0.8238], ["Cl", "4g", 0.2273, 0.1644, 0.5761], ["Cl", "4g", 0.352, 0.5023, 0.3697]], "relaxed_in": "r²SCAN+rVV10", "starting_structure": "a guess, made by putting other elements into another crystal's structure, with its cell estimated from like compounds, by learned potentials and a fit to DFT's volumes"}, "values": {"sites": {"Ga": {"Vzz_1e21_V_per_m2": -1.76, "asymmetry": 0.44, "isotope": "69Ga", "quadrupole_coupling_size_MHz": 7.29, "highest_NQR_line_MHz": 3.76}, "Am": {"Vzz_1e21_V_per_m2": null}, "Cl1": {"Vzz_1e21_V_per_m2": 15.9, "asymmetry": 0.29, "Vzz_axis": "towards a neighbouring Ga", "isotope": "35Cl", "quadrupole_coupling_size_MHz": 31.4, "highest_NQR_line_MHz": 15.9}, "Cl2": {"Vzz_1e21_V_per_m2": 18.0, "asymmetry": 0.26, "Vzz_axis": "towards a neighbouring Ga", "isotope": "35Cl", "quadrupole_coupling_size_MHz": 35.5, "highest_NQR_line_MHz": 18.0}, "Cl3": {"Vzz_1e21_V_per_m2": 17.3, "asymmetry": 0.18, "Vzz_axis": "towards a neighbouring Ga", "isotope": "35Cl", "quadrupole_coupling_size_MHz": 34.1, "highest_NQR_line_MHz": 17.1}, "Cl4": {"Vzz_1e21_V_per_m2": 16.3, "asymmetry": 0.34, "Vzz_axis": "towards a neighbouring Ga", "isotope": "35Cl", "quadrupole_coupling_size_MHz": 32.1, "highest_NQR_line_MHz": 16.4}}}, "ground_state": {"method": "r²SCAN+rVV10", "program": "dft", "energy_above_hull_meV_per_atom": 0, "magnetic_order": "ferromagnetic", "kind_of_order_is_decided_in_this_method": false}, "notes_on_the_results": {"notes": ["In 10²¹ V/m², Vzz comes out as −5.84 (asymmetry 0.90) at Am. That isn't given as a value, since the f shell may be partly filled, and this calculation can't be relied on for which of its orbitals are filled.", "By Löwdin's projections, Cl2's p orbital along the axis of Vzz holds 1.60 electrons, and the two across it 1.89 each on average; Cl3's p orbital along the axis of Vzz holds 1.60 electrons, and the two across it 1.88 each on average; Cl4's p orbital along the axis of Vzz holds 1.61 electrons, and the two across it 1.87 each on average. These counts move charge from anions to cations, so they compare only between sites with like neighbours, and to about 0.03 electron. In our tests such counts followed large changes of a gradient, but not always those of about 10%.", "Where the asymmetry is near 1, Vzz's sign and axis say little.", "The remaining notes are on the crystal's structure and ground state.", "The crystal's relaxation moved far from the starting structure.", "The magnetic order is undecided, since the lowest states are too close to rank with confidence.", "The gap depends on the order: in r²SCAN+rVV10 and on the same k-points, another state, with opposed spins and no net moment, has a gap that is 0.07 eV wider."]}, "run_times": {"this_property": ["r²SCAN+rVV10 single point with electric field gradients (22 atoms, 64 k-points, spin-polarised): 85 s on 16 vCPUs (Intel Xeon).", "r²SCAN+rVV10 single point (22 atoms, 64 k-points, spin-polarised): 2.3 min on 16 vCPUs (Intel Xeon).", "Together these used 60 vCPU-minutes."]}}